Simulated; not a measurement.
{"formula": "NbNi6Al", "space_group": "P4/mmm", "property": "relaxed structure and formation energy", "method": {"name": "r²SCAN", "program": "dft", "known_error": "On alloys and other crystals with few anions or none in our tests, it missed measured formation enthalpies by 0.05 eV per atom and volumes by 1.5% on average. Its competing phases and elements may have used any of our builds. Put on one zero, their energies agreed within 0.13 meV per atom in nine of ten, but about one magnetic run in fifty ended in another state."}, "notes": ["A learned potential took the relaxation's first steps, and DFT finished it. No distortion of lower symmetry was looked for, except any that an order of spins or orbitals brings, so the crystal may be unstable against one.", "The hull is built from a list of measured and predicted phases of these elements, in the same method. Most of those were relaxed by a learned potential and then loosely by DFT, which in a few left the potential's cell as it was.", "In our tests the cohesive energies of 22 transition metals missed by 0.4 eV per atom on average, and a compound carries its elements' errors in proportion.", "The states at the Fermi level are averaged over about 0.1 eV.", "A label such as Ni1 counts that element's sites, in the structure's order.", "The formation energy is relative to bcc Nb, ferromagnetic fcc Ni and fcc Al.", "Our list of phases has no other structure of this formula, so none was compared."], "structure": {"cell": {"a": 3.598, "c": 7.094}, "sites": [["Nb", "1a", 0, 0, 0], ["Ni", "1c", 0.5, 0.5, 0], ["Ni", "1d", 0.5, 0.5, 0.5], ["Ni", "4i", 0, 0.5, 0.2546], ["Al", "1b", 0, 0, 0.5]], "relaxed_in": "r²SCAN", "before_relaxation": {"source": "a calculated one, made by putting other elements into a structure from the Materials Project or the Crystallography Open Database and relaxing it with the learned potential PET-OMat", "space_group": "P4/mmm", "cell": {"a": 3.632, "c": 7.162}, "sites": [["Nb", "1a", 0, 0, 0], ["Ni", "1c", 0.5, 0.5, 0], ["Ni", "1d", 0.5, 0.5, 0.5], ["Ni", "4i", 0, 0.5, 0.2556], ["Al", "1b", 0, 0, 0.5]]}}, "values": {"formation_energy_eV_per_atom": -0.372, "energy_above_hull_meV_per_atom": 0, "cohesive_energy_eV_per_atom": 5.12, "band_gap_eV": 0.0, "states_at_fermi_level_per_eV_per_atom": 0.15, "unenhanced_sommerfeld_coefficient_mJ_per_K2_per_mol_of_atoms": 0.36, "density_g_per_cm3": 8.54, "volume_Å3_per_atom": 11.48, "magnetic_order": "none", "dimensions_of_bonding": 3, "is_polar": false, "nearest_neighbours_Å": {"Ni–Al": 2.5, "Ni–Ni": 2.5, "Nb–Ni": 2.54}, "neighbours": {"Nb": "12 Ni (4 at 2.54 and 8 at 2.55 Å) [cuboctahedron]", "Ni1": "4 Nb at 2.54 Å and 8 Ni at 2.55 Å [cuboctahedron]", "Ni2": "8 Ni at 2.50 Å and 4 Al at 2.54 Å [cuboctahedron]", "Ni3": "8 Ni (2 at 2.50, 4 at 2.54 and 2 at 2.55 Å), 2 Al at 2.50 Å and 2 Nb at 2.55 Å [cuboctahedron]", "Al": "12 Ni (8 at 2.50 and 4 at 2.54 Å) [cuboctahedron]"}, "shortest_distances_of_other_pairs_Å": {"Nb–Al": 3.55, "Nb–Nb": 3.6, "Al–Al": 3.6}, "lowest_mixture_of_other_formulas": [{"formula": "NbNi9Al2", "space_group": "P4/mmm", "share_of_atoms": 0.75, "formation_energy_eV_per_atom": -0.393, "structure_is_from": "the Materials Project"}, {"formula": "NbNi3", "space_group": "Pmmn", "share_of_atoms": 0.25, "formation_energy_eV_per_atom": -0.281, "structure_is_from": "the Materials Project"}], "energy_above_that_mixture_meV_per_atom": -8}, "notes_on_the_results": {"notes": ["The relaxed crystal is itself among the listed phases, one from Alexandria.", "No lower state came from starting with parallel or opposed spins.", "Its electrons could fill whole bands, but these overlap the next by at least 1.66 eV."]}, "run_times": {"relaxation_and_ground_state": ["The learned potential PET-OMat, first guess at the structure, which DFT may not use (8 atoms): 9 s on 4 vCPUs (Intel Xeon).", "r²SCAN single point, 12 runs: from 6 s (8 atoms, 384 k-points, light settings) to 24 s (16 atoms, 196 k-points, spin-polarised, light settings) on 4 vCPUs (AMD EPYC), summing to 2.3 min.", "r²SCAN single point (16 atoms, 250 k-points, spin-polarised, light settings): 13 s on 16 vCPUs (AMD EPYC).", "r²SCAN relaxation (8 atoms, 400 k-points, 6 steps): 16 s on 4 vCPUs (AMD EPYC).", "r²SCAN single point with band energies (8 atoms, 486 k-points, bands at 234 k-points): 19 s on 4 vCPUs (AMD EPYC).", "Together these used 16 vCPU-minutes."]}}